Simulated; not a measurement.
{"formula": "CaAs", "space_group": "P-62m", "property": "point defect", "of": {"defect": "Ge on As's site", "site": ["As", "4h", "1/3", "2/3", 0.2171]}, "method": {"name": "HSE06 supercell at one k-point, with the atoms held where r²SCAN+rVV10 left them after a search in PBEsol, and corrected for its size", "program": "VASP 6.6.1, with our DFT code for the band gap and the permittivities, and pydefect 0.10.1 for the correction", "known_error": "Only two deep acceptors' levels were checked, which were 0.06 and 0.13 eV deeper than measured; those tests had no host whose gap r²SCAN closes."}, "caution": "Some of these results are doubtful; see the notes after them.", "structure": {"cell": {"a": 7.831, "c": 5.884}, "sites": [["Ca", "3f", 0.3156, 0, 0], ["Ca", "3g", 0.6496, 0, 0.5], ["As", "2e", 0, 0, 0.2879], ["As", "4h", "1/3", "2/3", 0.2171]], "relaxed_in": "r²SCAN+rVV10", "starting_structure": "a measured one from the Crystallography Open Database"}, "values": {"host_band_gap_eV": 0.39, "stable_charges": [1, 0], "further_charges_may_be_stable": true, "transition_levels": [{"charges": "+1/0", "above_valence_band_eV": 0.08, "below_conduction_band_eV": 0.31}]}, "ground_state": {"method": "r²SCAN+rVV10", "program": "our DFT code", "energy_above_hull_meV_per_atom": 0, "magnetic_order": "none"}, "notes_on_the_results": {"notes": ["Charges from +3 to −1 were calculated, in a supercell of 48 atoms whose images lie 9.8 Å apart. There, at one mean-value k-point, away from Γ, VASP relaxed 15 defect structures with PBEsol, and then, with r²SCAN+rVV10, the best at each charge that the defect held. A relaxation stops, often at its first step in the second functional, once it is predicted to gain under 4 meV more in the first or 8 meV in the second, and that gain is counted. One that runs out of steps may have up to 50 meV left. The size correction (after Kumagai and Oba) uses a static permittivity of 9.9 to 18.8 by axis. That permittivity may not be converged. Of two sites it is on the one that is lowest at a charge of −1, by 0.00 eV in PBEsol. Its other charges were started only there, and on another site its levels may differ.", "VASP then ran HSE06 on four of the defect's structures and on the perfect cell, with the atoms held. Those are the states that were stable in r²SCAN or might become so, and the hybrid hasn't tested any other charge. The valence-band top is the perfect cell's highest level, moved by r²SCAN's step from its k-point to the true top, and the gap of 0.4 eV is HSE06's by our DFT code.", "As the Fermi level rises through the gap, the defect's charge goes from +1 to 0. (+1/0) lies 0.08 eV above the valence-band top and 0.31 eV below the conduction-band bottom. No negative state was found to be stable in the gap (though the crossing (0/−1) lies only 0.04 eV inside the conduction band).", "Counting from the valence-band top, the study from r²SCAN+rVV10's energies, in the same gap, has (+1/0) at 0.05 eV.", "At a charge of 0, with one unpaired electron and 41% of the atoms' spin on one Ge, it has 1 As at 2.48 Å and 6 Ca at 2.98 to 3.06 Å, where As had 1 As at 2.56 Å and 6 Ca at 2.97 to 3.04 Å. At a charge of +1, with two unpaired electrons and 40% of the atoms' spin on one Ge, it has 1 As at 2.40 Å and 6 Ca at 3.04 to 3.13 Å, where As had 1 As at 2.56 Å and 6 Ca at 2.97 to 3.04 Å.", "By a count of its electrons this Ge is a single acceptor, with a closed shell at a charge of −1. That misses being stable by no more than this method can err, so it may well be stable. Each charge's spin was chosen at a k-point that splits degenerate levels, and in PBEsol unless another came close there, so a higher one may be the true one. Only the nearest neighbours are listed, so longer bonds may be left out.", "The level (+1/0) lies so near the valence-band top that the charge +1 may not be stable.", "The remaining notes are on the crystal's structure and ground state.", "Learned potentials relaxed some other structures of this formula and put them higher, and DFT didn't calculate them, so one may still be lower.", "In r²SCAN+rVV10, a gap as narrow as this crystal's is often half the real one, or less."]}, "run_times": {"this_property": ["Our DFT code, r²SCAN single point, 2 runs (12 atoms): 14 s (36 k-points) and 25 s (441 k-points) on 4 vCPUs (AMD EPYC).", "Our DFT code, r²SCAN single point with band energies (12 atoms, 96 k-points, bands at 65 k-points): 18 s on 16 vCPUs (AMD EPYC).", "Our DFT code, r²SCAN single point with band energies, 2 runs (12 atoms, 96 k-points): 14 s (bands at 6 k-points) and 22 s (bands at 12 k-points) on 4 vCPUs (AMD EPYC).", "Our DFT code, HSE06 single point with band energies (12 atoms, 80 k-points, bands at 2 k-points): 1.9 min on 16 vCPUs (Intel Xeon).", "Our DFT code, r²SCAN single point with band energies (12 atoms, 80 k-points, bands at 4 k-points): 22 s on 4 vCPUs (Intel Xeon).", "Our DFT code, r²SCAN DFPT Γ-point phonons, permittivity and Born charges with their ground state (12 atoms, 96 k-points, 1,400-point k-mesh for the density and further k-points of its own for the field's response): 6.0 min on 16 vCPUs (Intel Xeon).", "pydefect, finite-size charge corrections, 20 runs: 2 to 3 s each on 4 vCPUs (AMD EPYC), summing to 41 s.", "Its runs, timed or not, include those on the perfect crystal, and the semilocal search for the defect's structures."]}}